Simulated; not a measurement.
{"formula": "ZrRh3", "space_group": "Pm-3m", "property": "sound speeds, the Debye temperature, and rough estimates of the thermal conductivity", "method": {"name": "Christoffel's equation for sound, starting from the crystal as relaxed in BLYP", "program": "dft", "run_in": "BLYP", "by_quantity": ["Debye temperature, longitudinal speed of sound, transverse speed of sound: BLYP, from the elastic constants"], "in_general": "The elastic constants, from strained cells in the ground state's own method, give the speeds and the Debye temperature. Cahill's model gives the conductivity of a glass, and Slack's formula a rough one for the crystal, with no scattering calculated and the anharmonicity guessed from Poisson's ratio. In our test on 51 measured crystals, with r²SCAN's elastic constants, Slack's was typically off by a factor of 2.6, either way. The ground state's own program gives the stresses. Our own scripts fit the elastic constants to them, and apply the published formulas."}, "structure": {"cell": {"a": 4.02}, "sites": [["Zr", "1a", 0, 0, 0], ["Rh", "3c", 0, 0.5, 0.5]], "relaxed_in": "BLYP", "starting_structure": "a measured one from the Crystallography Open Database"}, "values": {"longitudinal_sound_speed_of_a_polycrystal_in_km/s": 5.5, "shear_sound_speed_of_a_polycrystal_in_km/s": 3.01, "Debye_mean_of_the_sound_speeds_in_km/s": 3.34, "highest_sound_speed_in_any_direction_in_km/s": 5.75, "lowest_sound_speed_in_any_direction_in_km/s": 2.58, "acoustic_impedance_of_a_polycrystal_in_MRayl": 56.3, "Debye_temperature_from_the_elastic_constants_in_K": 393, "least_lattice_thermal_conductivity_at_300_K_by_Cahill's_model_in_W/(m_K)": 0.89, "lattice_thermal_conductivity_at_300_K_by_Slack's_formula_in_W/(m_K)": null}, "notes_on_the_results": {"notes": ["Sound, from the elastic constants by the DFT code's BLYP: in a polycrystal 5.50 km/s lengthwise and 3.01 in shear, from a bulk modulus of 186 GPa, a shear modulus of 92.8 GPa and a density of 10.23 g/cm³. Its acoustic impedance is 56.3 MRayl.", "The three waves' speeds in km/s are 5.20, 3.34 and 3.34 along a. Over all directions they range from 2.58 to 5.75.", "Debye temperature: 393 K, from a mean speed of 3.34 km/s, which is over the single crystal's directions and weights the slowest waves most.", "Cahill's model gives 0.89 W/(m K) at 300 K for the conductivity that its lattice would have as a glass, which is roughly the least that it could have.", "In BLYP it is a metal, whose electrons carry and scatter heat, so Slack's estimate is left out."]}, "run_times": {"this_calculation": ["BLYP relaxation in a fixed cell for the elastic constants, 2 runs (4 atoms, 18×18×18 k-mesh, 1 step): 6 to 7 s each on 16 vCPUs (AMD EPYC)."]}}